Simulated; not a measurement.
{"formula": "Ta6W5Ir", "space_group": "Immm", "property": "plasma frequency and Fermi velocity", "method": {"name": "r²SCAN", "program": "The DFT code and BoltzTraP2 26.3.1", "known_error": "In our tests on 28 metals, its plasma frequencies missed the measured ones by 13% in the median and were mostly too high, most of all in the magnets Fe and FeSn, at 1.7 and 2.6 times the measured."}, "notes": ["BoltzTraP2 interpolated the bands from 1178 irreducible k-points. The sums over the Fermi surface are at 300 K, without spin–orbit coupling. The plasma frequency is Drude's, unscreened. All electrons are taken to have one mean free path λ, which isn't calculated. Correlations that make electrons heavier are left out."], "values": {"plasma_frequency_eV": 5.44, "rms_fermi_velocity_1e5_m_per_s": 6.65, "resistivity_times_mean_free_path_1e-16_ohm_m2": 11.7, "lowest_plasma_frequency_eV": 5.15, "highest_plasma_frequency_eV": 5.71, "resistivity_times_mean_free_path_along_best_axis_1e-16_ohm_m2": 10.9, "resistivity_times_mean_free_path_along_worst_axis_1e-16_ohm_m2": 12.4}, "structure": {"cell": {"a": 4.555, "b": 6.431, "c": 13.642}, "sites": [["Ta", "4g", 0, 0.2482, 0], ["Ta", "8l", 0, 0.251, 0.3329], ["W", "2b", 0, 0.5, 0.5], ["W", "4i", 0, 0, 0.1664], ["W", "4j", 0.5, 0, 0.3343], ["Ir", "2c", 0.5, 0.5, 0]], "relaxed_in": "r²SCAN", "starting_structure": "a calculated one from the Alexandria database"}, "ground_state": {"method": "r²SCAN", "program": "dft", "energy_above_hull_meV_per_atom": 18, "magnetic_order": "none"}, "notes_on_the_results": {"notes": ["The plasma frequency is 5.71 eV along b, 5.45 along a and 5.15 along c, with a root mean square of 5.44. On their own k-mesh, these sums have 0.43 states per eV and atom at the Fermi level.", "The resistivity times λ is 10.9 × 10⁻¹⁶ Ω m² along b, 11.8 along a and 12.4 along c, with a harmonic mean of 11.7."]}, "run_times": {"this_property": ["r²SCAN single point with band energies, 8 runs (12 atoms, 240 k-points): from 9 s (bands at 77 k-points) to 27 s (bands at 320 k-points) on 16 vCPUs (AMD EPYC), summing to 2.8 min.", "BoltzTraP2, band interpolation and Boltzmann transport, 4 runs (12 atoms): from 8 s (9 bands, 77 irreducible k-points) to 15 s (10 bands, 1,178 irreducible k-points) on 4 vCPUs (AMD EPYC), summing to 42 s.", "Together these used 47 vCPU-minutes."]}}